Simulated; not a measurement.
{"formula": "KBiSn2F8", "space_group": "P2/m", "property": "electric field gradients and quadrupole couplings", "method": {"name": "r²SCAN+rVV10", "program": "dft", "known_error": "In our tests on 74 crystals, 83 quadrupole couplings of various elements lay typically 10% from the measured ones, and within 25% four times in five, though small ones can be far off."}, "notes": ["The gradients are for atoms at rest. Vzz is the tensor's principal value of largest size. A coupling is the size of eQVzz/h, for the isotope's tabulated quadrupole moment Q (Stone, IAEA, INDC(NDS)-0833, 2021, and for Bi arXiv:2503.19488). A site's number counts its element's sites in the structure's order. The gradients are calculated with harder PAW data than usual, which can change the gradients at elements other than Bi by about a tenth.", "Spin–orbit coupling is left out, which can move the gradients at and beside Bi and Sn. In our tests it moved some heavy elements' by next to nothing, and Bi's in Bi₂Se₃ by over half.", "The remaining notes are on the crystal's structure and ground state.", "Without spin–orbit coupling, the gap in r²SCAN+rVV10 of a compound of Pb, Bi or Po can be far wider than the real one, as it is in PbTe and Bi₂Te₃.", "With spin–orbit coupling a gap in r²SCAN+rVV10 is usually too narrow, so it needn't be nearer the real one than the gap without."], "caution": "The crystal's structure or ground state is in some doubt; see the notes after the results.", "structure": {"cell": {"a": 6.167, "b": 4.213, "c": 7.465, "beta": 91.28}, "sites": [["K", "1a", 0, 0, 0], ["Bi", "1c", 0, 0, 0.5], ["Sn", "2n", 0.4603, 0.5, 0.7471], ["F", "2m", 0.2495, 0, 0.2891], ["F", "2m", 0.2955, 0, 0.7323], ["F", "2n", 0.0985, 0.5, 0.6456], ["F", "2n", 0.2928, 0.5, 0.9891]], "relaxed_in": "r²SCAN+rVV10", "starting_structure": "a calculated one from the Alexandria database"}, "values": {"sites": {"K": {"Vzz_1e21_V_per_m2": -1.66, "asymmetry": 0.31, "isotope": "39K", "quadrupole_coupling_size_MHz": 2.42, "highest_NQR_line_MHz": 1.23}, "Bi": {"Vzz_1e21_V_per_m2": -33.4, "asymmetry": 0.2, "Vzz_axis": "towards a neighbouring F", "isotope": "209Bi", "quadrupole_coupling_size_MHz": 340, "highest_NQR_line_MHz": 56.6}, "Sn": {"Vzz_1e21_V_per_m2": -21.4, "asymmetry": 0.02}, "F1": {"Vzz_1e21_V_per_m2": 5.27, "asymmetry": 0.07}, "F2": {"Vzz_1e21_V_per_m2": -4.3, "asymmetry": 0.22}, "F3": {"Vzz_1e21_V_per_m2": -3.61, "asymmetry": 0.49}, "F4": {"Vzz_1e21_V_per_m2": 6.85, "asymmetry": 0.26}}}, "ground_state": {"method": "r²SCAN+rVV10", "program": "dft", "energy_above_hull_meV_per_atom": 71, "magnetic_order": "none"}, "notes_on_the_results": {"notes": ["By Löwdin's projections, Bi's p orbital along the axis of Vzz holds 0.44 electrons, and the two across it 0.41 each on average. These counts move charge from anions to cations, so they compare only between sites with like neighbours, and to about 0.03 electron. In our tests an imbalance of under 0.2 electron followed the gradient poorly.", "The remaining notes are on the crystal's structure and ground state.", "The crystal's relaxation moved far from the starting structure."]}, "run_times": {"this_property": ["r²SCAN+rVV10 single point with electric field gradients (12 atoms, 200 k-points, 800 eV cutoff): 17 s on 16 vCPUs (Intel Xeon).", "r²SCAN+rVV10 single point (12 atoms, 200 k-points): 16 s on 16 vCPUs (Intel Xeon).", "Together these used 8.8 vCPU-minutes."]}}